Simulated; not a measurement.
{"formula": "PrYbSe3", "space_group": "Cmcm", "property": "surface energy and work function", "of": {"face": "(0 1 1)", "termination": "Se, with Se at 0.35 Å, Se at 1.02 Å and Pr2Yb2 at 1.66 Å beneath it as cut"}, "method": {"name": "r²SCAN+rVV10 on a slab", "program": "our DFT code", "known_error": "In our r²SCAN tests on four faces of Fe and Ni, work functions were 0.25 to 1.0 eV too low, and Fe's mean surface energy matched measurement; other magnets' are untested."}, "notes": ["The slab was started in the crystal's magnetic order, and no other was tried at the face.", "Its f electrons can settle in other orbitals than the crystal's, which isn't checked directly. In our tests that moved a metal's surface energy by about 0.1 J/m², and made an oxide's far too high.", "The surface stress is rough: in our test on one face of a metal, it went from 0.8 to 1.9 N/m with the mesh and the thickness.", "The moments are sizes, for each element's outermost atoms, however deep those lie. Each is within a sphere whose radius is about 0.4 of its atom's shortest bond, so a change in that bond at the face changes the value by that alone.", "The cut breaks 9.0 Pr–Se (3.08 to 3.41 Å) and 3.0 Yb–Se (2.73 Å) bonds per nm², for the two new faces together.", "The slab is bare and stoichiometric. A learned potential (PET-OMat) chose its cut and starting positions, from which r²SCAN+rVV10 relaxed it, with its middle held. A reconstruction may have been missed, and no other thickness was tried.", "The values leave out spin–orbit coupling.", "The remaining notes are on the crystal's structure and ground state.", "Pr is calculated as trivalent, with its 4f electrons held in the core, so their moment and levels are left out. Its PAW file is pslibrary's, regenerated with an added f projector that was set by agreement with VASP.", "r²SCAN binds trivalent Yb too weakly, by about 0.6 eV for each Yb atom beyond its usual error, and divalent YbCl₂ by 0.4, in our tests against measurement. It also puts Yb's filled 4f levels too high, which narrows the gap of a compound of divalent Yb or closes it.", "The ground state's values with spin–orbit coupling are our DFT code's without it, plus the changes that VASP finds in r²SCAN, since our DFT code can't add it with our PAW files that hold 4f electrons in the core.", "r²SCAN+rVV10 can give a metal moments that are too large, or that the real one lacks, and can choose the wrong order."], "caution": "The crystal's structure or ground state is in some doubt; see the notes after the results.", "values": {"surface_energy_J_per_m2": 0.69, "work_function_eV": 6.09, "tensile_surface_stress_averaged_over_directions_N_per_m": 1.1, "outer_atoms_move_out_from_slab_middle_A": {"Se": -0.23}, "moment_within_spheres_of_topmost_atoms_μB": {"Yb": 0.61}, "their_moment_within_spheres_in_the_crystal_μB": {"Yb": 0.64}}, "structure": {"cell": {"a": 4.052, "b": 13.069, "c": 9.968}, "sites": [["Pr", "4c", 0, 0.2522, 0.25], ["Yb", "4a", 0, 0, 0], ["Se", "4c", 0, 0.9153, 0.25], ["Se", "8f", 0, 0.3553, 0.5643]], "relaxed_in": "r²SCAN+rVV10", "starting_structure": "a measured one from the Crystallography Open Database", "slab": {"atoms": 60, "thickness_A": 11.9, "surface_cell": {"a": 8.1, "b": 16.93, "gamma": 103.8}}}, "ground_state": {"method": "r²SCAN+rVV10", "program": "our DFT code", "energy_above_hull_meV_per_atom": 31, "magnetic_order_without_the_4f_moments_of_Pr": "antiferromagnetic"}, "notes_on_the_results": {"notes": ["The remaining notes are on the crystal's structure and ground state.", "With an open 4f shell on Yb, the crystal may really have a gap: in our tests r²SCAN left none in NaYbS₂, to which HSE06 gave 2.2 eV.", "Spin–orbit coupling takes the ground state's density of states at the Fermi level from 0.30 to 0.45 per eV per atom."]}, "run_times": {"this_property": ["The learned potential PET-OMat, first guess at the structure, which DFT may not use (20 atoms): 10 s on 4 vCPUs (AMD EPYC).", "The learned potential PET-OMat, screening and relaxations of candidate slabs, 3 runs (at most 96 atoms): from 80 s (1 face) to 3.6 min (12 faces) on 16 vCPUs, summing to 6.9 min.", "Our DFT code, r²SCAN+rVV10 relaxation in a fixed cell, 3 runs (spin-polarised, cell with vacuum, 6 steps): from 5.3 min (40 atoms, 15 k-points) to 10 min (60 atoms, 15 k-points) on 16 vCPUs, summing to 23 min.", "Our DFT code, r²SCAN+rVV10 single point, 5 runs (spin-polarised): from 3.3 min (20 atoms, 392 k-points) to 15 min (40 atoms, 56 k-points, cell with vacuum) on 16 vCPUs (Intel Xeon), summing to 45 min.", "Our DFT code, r²SCAN+rVV10 single point (40 atoms, 35 k-points, spin-polarised, cell with vacuum): 8.4 min on 32 vCPUs (Intel Xeon).", "Together these used 25 vCPU-hours.", "These runs were for 3 cuts of its faces together."]}}